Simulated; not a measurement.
{"property": "hyperfine couplings of a paramagnetic defect, as ESR and ENDOR would see them", "host": "bixbyite Y₂O₃", "formula": "Y2O3", "defect": "a vacancy of O next to a vacancy of O", "symbol": "v_O–v_O", "charge": -1, "spin_S": "1/2", "method": "Every coupling is calculated by DFT, and not measured, in the plane-wave PAW program VASP 6.6.1 (a patched build), with the tensors as in Szász, Hornos, Marsman and Gali (Phys. Rev. B 88, 075202). Each is under its method's name: the screened hybrid HSE06; DD-PBE0, an unscreened hybrid with a share of 1/ε∞ = 0.267 of exact exchange (with ε∞ from r²SCAN in our DFT code); the meta-GGA r²SCAN; or the GGA PBEsol. With less exact exchange a trapped carrier tends to spread further. The cell has 160 sites, on r²SCAN's lattice from our DFT code, with the Γ point alone, a cutoff of 400 eV and the PAW files O and Y_sv. The starting structure and the spin came from an earlier search over sites, shapes and spins, in r²SCAN and HSE06 in our DFT code. HSE06 relaxed it at that spin, aiming at forces under 0.05 eV/Å. Each method was then made self-consistent at that one structure and spin, from HSE06's orbitals. The contact term includes VASP's perturbative term for the core's polarisation at O, which VASP finds with a GGA's potential in every method. It leaves out the frozen core's polarisation at Y. The calculation is scalar-relativistic, with no spin–orbit coupling, and so has no g shift and no orbital term. It has no vibrations either. Nuclear spins, moments and abundances are from EasySpin's table, after Stone (IAEA INDC(NDS)-0658 and 0650).", "lab_check": "Couplings of a host's own d metal, or of a guest like it, with spin in its d shell are hardly checked, and may be as poor as those of other transition metals. For transition-metal guests' own nuclei, the method missed its check against 28 measured couplings: HSE06's median error in a coupling's size was 39%, with 8 within 30%. DD-PBE0's was 39%, r²SCAN's 51% and PBEsol's 48%. Even the 16 d³ and d⁵ ions of V to Fe, which have little orbital moment, were all too small in size in HSE06, by 30 to 57%. The 5 d⁷ and d⁸ ions of Co, Ni and Cu, whose orbital term is left out, were all too large, by 15 to 216%. For nuclei other than transition-metal guests' own, the method passed its check against 73 measured couplings of 45 centres: HSE06's median error in a coupling's size was 7%, with 65 within 30%. DD-PBE0's was 7%, r²SCAN's 10% and PBEsol's 19%. HSE06's median error in 16 measured quadrupole couplings' sizes was 8%, and 58 of 71 centres had the point group of their source's model. Signs weren't checked, and many of the measured values were read from abstracts or from others' tables. Another 8 measured centres have no finished calculation.", "known_error": "In tests in HSE06 on a few centres, the largest coupling of the atom with the most spin changed by up to 7% in a cell twice as large (5 centres, in SiC, AlN, Si₃N₄ and HfO₂), by up to 3% with a higher cutoff and finer grids (9 centres), and by under 1% when relaxed further (10). In the first two of those tests, weaker couplings changed by up to 11% and 6%. All of those were at the Γ point. For five more centres in smaller cells of InGaZnO₄, In₂O₃ and ZnO, three of them at a mean-value point, the higher cutoff and finer grids changed none by over 4%. In narrower gaps the spin reaches further, and the errors are larger: for Se⁺ in Si, in PBEsol, 512 sites on a mesh changed the nearest Si's coupling by about 20%, and a weaker one by over a factor of two. Each PAW file was tested on a few small radicals or free ions, against all-electron X2C in PySCF in the same functional, with the coupling's operator by our own code. Each isotope below has VASP's error in a for the worst test with s-like spin, and for the worst with pure p or d spin, whose a comes from polarisation alone, where there was such a test. Those errors are percentages of the all-electron HSE06 value, and a positive one lies on the side away from zero. With p or d spin, much of r²SCAN's and PBEsol's difference from HSE06 in a is this error in the core's treatment, so b and the atoms' spins compare the functionals more fairly. The field gradients weren't tested in that way. Quadrupole couplings of B, Zn, Ga, Ge and In may be somewhat off. Searching 61 defects again, with three times the random moves, found a lower state at 7 of their 183 stable charges (4%).", "definitions": "Couplings are for H = S·A·I, with the state's whole spin S, and include the sign of the isotope's magnetic moment. The isotropic part a is the contact term. The axial part b is half of the dipolar principal value of largest size, so an axial tensor has a + 2b along its axis and a − b across it. At g = 2, 28.0 MHz splits a line by 1 mT. Vzz is the electric field gradient's principal value of largest size, and η is |Vxx − Vyy|/|Vzz|. In the methods other than HSE06, b and Vzz are from the principal values whose axes lie nearest to HSE06's. An atom's spin is the net spin, in electrons, of all the space that is nearer to it than to any other atom, so a vacancy's is shared among its neighbours. The parts by angular momentum are those within its PAW sphere, which misses much of a diffuse orbital and can take in some of a neighbour's. Places are in Å from the defect's middle. They and the axes are in the Cartesian frame of the primitive cell below. A small v is a vacancy.", "notes": ["Spin lies in the d shell of Y. Except in high-spin d⁵ and octahedral d³, the missing orbital term can change its couplings by up to a factor of three, or even their sign."], "structure_in_HSE06": {"in_words": "A 4-fold site of O is empty. A 4-fold site of O is empty. The two empty sites are 3.12 Å apart.", "atoms_as_element_x_y_z_spin": ["Y 0.00 0.00 -1.62 0.32", "Y -0.07 2.62 1.35 0.10", "Y 0.07 -2.62 1.35 0.10", "Y -2.66 -0.27 1.38 0.03", "Y 2.66 0.27 1.38 0.03", "Y -2.33 -2.67 -1.28 -0.01", "Y 2.33 2.67 -1.28 -0.01", "O 1.37 1.59 2.82 -0.01", "O -1.37 -1.59 2.82 -0.01", "O 1.49 1.28 -2.85 0.01", "O -1.49 -1.28 -2.85 0.01", "O 1.47 4.00 0.33 0.00", "O -1.47 -4.00 0.33 0.00", "O 3.93 1.62 -0.11 0.00", "O -3.93 -1.62 -0.11 0.00"]}, "spin_on_all_atoms_by_element": {"HSE06": {"O": 0.29, "Y": 0.71}, "DD-PBE0": {"O": 0.3, "Y": 0.7}, "r²SCAN": {"O": 0.29, "Y": 0.7}, "PBEsol": {"O": 0.28, "Y": 0.72}}, "isotopes": {"⁸⁹Y": {"I": "1/2", "γ/2π_MHz/T": -2.095, "natural_abundance_percent": 100.0, "tests_on_radicals": {"with pure d spin": "none", "with s-like spin": {"all_electron_a_in_HSE06_MHz": -782, "VASP's_error_percent": {"HSE06": 3, "r²SCAN": 4, "PBEsol": 3}}, "VASP's_error_in_b_in_HSE06_percent": 8}}, "¹⁷O": {"I": "5/2", "γ/2π_MHz/T": -5.774, "Q_barn": -0.0256, "natural_abundance_percent": 0.038, "tests_on_radicals": {"with s-like spin": {"all_electron_a_in_HSE06_MHz": -275, "VASP's_error_percent": {"HSE06": 3, "r²SCAN": 15, "PBEsol": 6}}, "with pure p spin": {"all_electron_a_in_HSE06_MHz": -58.8, "VASP's_error_percent": {"HSE06": 5, "r²SCAN": 69, "PBEsol": 19}}, "VASP's_error_in_b_in_HSE06_percent": 2}}}, "about_the_shells": "No symmetry was imposed on the runs. The approximate point group has those of the crystal's operations that keep the nearby atoms within 0.07 Å (0.2 Å in a flexible network, if its bonds match), and the main spins and their couplings within 15%, in HSE06 or on a mesh if one was run. Spins and tensors are averaged over it, since the supercell and its k-point often have less symmetry than the defect. Where they split like nuclei by more than that, the group found is too low. A shell is the nuclei of one element that lie about as far from the defect's middle and whose principal values match within about 5% of the largest, by symmetry or by chance. Its values are their mean, and its place, neighbours and axis are those of one of them. Only the defect's own atoms, those with the most spin and the most strongly coupled are given, and none that lies nearly as close to the defect's image in the next cell. The values are for one frozen structure, whose spin can be gathered on fewer atoms than ESR finds. A real centre that hops or tunnels between like distortions shows their average, and one on another of the host's sites may differ.", "approximate_point_group": "C2", "shells": [{"nucleus": "⁸⁹Y", "count": 2, "place_Å": "-0.07 2.62 1.35", "from_the_nearest_atom_with_the_most_spin_Å": 3.96, "neighbours": "5 O at 2.28 to 2.31 Å", "spin_on_each_atom": {"HSE06": 0.102, "DD-PBE0": 0.101, "r²SCAN": 0.104, "PBEsol": 0.106}, "spin_in_its_sphere_in_HSE06": {"s": 0.008, "p": 0.013, "d": 0.037}, "isotropic_a_MHz": {"HSE06": -39.1, "DD-PBE0": -39.3, "r²SCAN": -38.9, "PBEsol": -38.3}, "axial_b_MHz": {"HSE06": -2.08, "DD-PBE0": -2.12, "r²SCAN": -2.3, "PBEsol": -2.06}, "principal_values_in_HSE06_MHz": [-43.2, -37.9, -36.1], "axis_of_b_in_HSE06": "0.25 0.62 0.75"}, {"nucleus": "⁸⁹Y", "count": 1, "role": "the one with the most spin in HSE06", "place_Å": "0.00 0.00 -1.62", "neighbours": "4 O at 2.31 to 2.34 Å", "spin_on_each_atom": {"HSE06": 0.325, "DD-PBE0": 0.325, "r²SCAN": 0.332, "PBEsol": 0.287}, "spin_in_its_sphere_in_HSE06": {"s": 0.006, "p": 0.054, "d": 0.134, "f": 0.001}, "isotropic_a_MHz": {"HSE06": -21.1, "DD-PBE0": -21.0, "r²SCAN": -31.6, "PBEsol": -13.1}, "axial_b_MHz": {"HSE06": -4.23, "DD-PBE0": -4.3, "r²SCAN": -3.95, "PBEsol": -4.27}, "principal_values_in_HSE06_MHz": [-29.6, -18.6, -15.1], "axis_of_b_in_HSE06": "-0.64 0.77 0.00"}, {"nucleus": "¹⁷O", "count": 2, "place_Å": "1.41 -3.76 -0.11", "from_the_nearest_atom_with_the_most_spin_Å": 4.29, "neighbours": "4 Y at 2.24 to 2.29 Å", "spin_on_each_atom": {"HSE06": 0.034, "DD-PBE0": 0.034, "r²SCAN": 0.035, "PBEsol": 0.031}, "spin_in_its_sphere_in_HSE06": {"s": 0.001, "p": 0.006}, "isotropic_a_MHz": {"HSE06": -8.74, "DD-PBE0": -8.99, "r²SCAN": -10.1, "PBEsol": -6.73}, "core's_part_of_a_in_HSE06_MHz": 0.99, "axial_b_MHz": {"HSE06": -1.6, "DD-PBE0": -1.65, "r²SCAN": -1.98, "PBEsol": -1.41}, "principal_values_in_HSE06_MHz": [-11.9, -7.21, -7.07], "axis_of_b_in_HSE06": "-0.18 0.95 -0.26", "quadrupole_coupling_eQVzz/h_MHz": {"HSE06": -0.81, "DD-PBE0": -0.82, "r²SCAN": -0.87, "PBEsol": -0.75}, "η_in_HSE06": 0.53}, {"nucleus": "¹⁷O", "count": 2, "place_Å": "1.39 -1.64 -2.53", "from_the_nearest_atom_with_the_most_spin_Å": 2.34, "neighbours": "4 Y at 2.22 to 2.34 Å", "spin_on_each_atom": {"HSE06": 0.052, "DD-PBE0": 0.052, "r²SCAN": 0.054, "PBEsol": 0.047}, "spin_in_its_sphere_in_HSE06": {"s": 0.001, "p": 0.008}, "isotropic_a_MHz": {"HSE06": -6.17, "DD-PBE0": -6.41, "r²SCAN": -9.91, "PBEsol": -3.07}, "core's_part_of_a_in_HSE06_MHz": 1.4, "axial_b_MHz": {"HSE06": -2.35, "DD-PBE0": -2.41, "r²SCAN": -2.57, "PBEsol": -2.21}, "principal_values_in_HSE06_MHz": [-10.9, -4.04, -3.6], "axis_of_b_in_HSE06": "0.22 -0.14 0.96", "quadrupole_coupling_eQVzz/h_MHz": {"HSE06": -1.08, "DD-PBE0": -1.09, "r²SCAN": -1.13, "PBEsol": -1.08}, "η_in_HSE06": 0.44}, {"nucleus": "¹⁷O", "count": 2, "place_Å": "3.88 -1.28 0.36", "from_the_nearest_atom_with_the_most_spin_Å": 4.54, "neighbours": "4 Y at 2.22 to 2.30 Å", "spin_on_each_atom": {"HSE06": 0.032, "DD-PBE0": 0.032, "r²SCAN": 0.032, "PBEsol": 0.028}, "spin_in_its_sphere_in_HSE06": {"s": 0.001, "p": 0.005}, "isotropic_a_MHz": {"HSE06": -6.24, "DD-PBE0": -6.51, "r²SCAN": -7.18, "PBEsol": -3.81}, "core's_part_of_a_in_HSE06_MHz": 0.83, "axial_b_MHz": {"HSE06": -1.49, "DD-PBE0": -1.53, "r²SCAN": -1.84, "PBEsol": -1.32}, "principal_values_in_HSE06_MHz": [-9.21, -4.85, -4.65], "axis_of_b_in_HSE06": "0.95 -0.26 0.20", "quadrupole_coupling_eQVzz/h_MHz": {"HSE06": -1.01, "DD-PBE0": -1.02, "r²SCAN": -1.06, "PBEsol": -1.01}, "η_in_HSE06": 0.81}, {"nucleus": "⁸⁹Y", "count": 2, "place_Å": "-2.33 -2.67 -1.28", "from_the_nearest_atom_with_the_most_spin_Å": 3.56, "neighbours": "5 O at 2.23 to 2.33 Å", "spin_on_each_atom": {"HSE06": -0.005, "DD-PBE0": -0.006, "r²SCAN": -0.001, "PBEsol": 0.006}, "spin_in_its_sphere_in_HSE06": {"s": -0.001, "p": -0.002, "d": -0.001}, "isotropic_a_MHz": {"HSE06": 5.39, "DD-PBE0": 5.52, "r²SCAN": 3.99, "PBEsol": 2.37}, "axial_b_MHz": {"HSE06": 0.64, "DD-PBE0": 0.66, "r²SCAN": 0.62, "PBEsol": 0.41}, "principal_values_in_HSE06_MHz": [6.68, 5.03, 4.48], "axis_of_b_in_HSE06": "0.24 0.71 0.66"}, {"nucleus": "¹⁷O", "count": 2, "place_Å": "1.53 -1.29 2.50", "from_the_nearest_atom_with_the_most_spin_Å": 4.58, "neighbours": "4 Y at 2.22 to 2.32 Å", "spin_on_each_atom": {"HSE06": 0.021, "DD-PBE0": 0.021, "r²SCAN": 0.018, "PBEsol": 0.017}, "spin_in_its_sphere_in_HSE06": {"s": 0.001, "p": 0.004}, "isotropic_a_MHz": {"HSE06": -4.62, "DD-PBE0": -4.82, "r²SCAN": -4.6, "PBEsol": -2.94}, "core's_part_of_a_in_HSE06_MHz": 0.59, "axial_b_MHz": {"HSE06": -0.83, "DD-PBE0": -0.86, "r²SCAN": -1.01, "PBEsol": -0.63}, "principal_values_in_HSE06_MHz": [-6.28, -4.01, -3.58], "axis_of_b_in_HSE06": "0.08 -0.10 0.99", "quadrupole_coupling_eQVzz/h_MHz": {"HSE06": -0.68, "DD-PBE0": -0.69, "r²SCAN": -0.72, "PBEsol": -0.65}, "η_in_HSE06": 0.45}, {"nucleus": "⁸⁹Y", "count": 2, "place_Å": "-2.95 2.59 -1.24", "from_the_nearest_atom_with_the_most_spin_Å": 3.95, "neighbours": "6 O at 2.24 to 2.38 Å", "spin_on_each_atom": {"HSE06": 0.053, "DD-PBE0": 0.052, "r²SCAN": 0.052, "PBEsol": 0.052}, "spin_in_its_sphere_in_HSE06": {"s": 0.001, "p": 0.008, "d": 0.026, "f": 0.002}, "isotropic_a_MHz": {"HSE06": -3.25, "DD-PBE0": -3.4, "r²SCAN": -1.31, "PBEsol": -3.16}, "axial_b_MHz": {"HSE06": -1.1, "DD-PBE0": -1.11, "r²SCAN": -1.21, "PBEsol": -1.1}, "principal_values_in_HSE06_MHz": [-5.46, -2.44, -1.86], "axis_of_b_in_HSE06": "-0.37 0.71 -0.60"}], "agreement_between_methods": {"about": "Each is against HSE06. The overlap is 1 − Σ|s − s′|/Σ(|s| + |s′|) over all atoms, and is 1 where their spins are the same. The counts and the mean are over the shells above that have a principal value of 5 MHz or more in HSE06, and the mean is of the changes' sizes, in the principal value whose axis lies nearest to that of HSE06's largest. DD-PBE0 has nearly HSE06's share of exact exchange in this host, so their agreement is little test.", "DD-PBE0": {"overlap_of_the_atoms'_spins": 0.99, "shells_with_the_same_sign_of_a": "8 of 8", "same_strongest_shell": true, "mean_change_in_the_largest_principal_value_percent": 3}, "r²SCAN": {"overlap_of_the_atoms'_spins": 0.97, "shells_with_the_same_sign_of_a": "8 of 8", "same_strongest_shell": true, "mean_change_in_the_largest_principal_value_percent": 21}, "PBEsol": {"overlap_of_the_atoms'_spins": 0.93, "shells_with_the_same_sign_of_a": "8 of 8", "same_strongest_shell": true, "mean_change_in_the_largest_principal_value_percent": 25}}, "host_crystal": {"space_group": "Ia-3", "primitive_cell_Å": ["5.3045 5.3045 5.3045", "5.3045 -5.3045 -5.3045", "-5.3045 5.3045 -5.3045"], "supercell_matrix": [[-1, 1, 0], [0, -1, 1], [1, 2, 1]], "nearest_image_Å": 15}, "run_times": ["a rough start in PBEsol or PBEsol+U, an HSE06 relaxation, and the couplings in HSE06 and then in the three other methods, in VASP (158 atoms): 3,689 s on 32 vCPUs (AMD EPYC)."]}